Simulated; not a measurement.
{"formula": "Mg5Pt6Au", "space_group": "Immm", "property": "relaxed structure and formation energy", "method": {"name": "r²SCAN", "program": "our DFT code", "known_error": "On alloys and other crystals with few anions or none in our tests, it missed measured formation enthalpies by 0.05 eV per atom and volumes by 1.5% on average. Its competing phases and elements may have used any of our builds. Put on one zero, their energies agreed within 0.13 meV per atom in nine of ten, but about one magnetic run in fifty ended in another state."}, "notes": ["A learned potential took the relaxation's first steps, and DFT finished it. No distortion of lower symmetry was looked for, except any that an order of spins or orbitals brings, so the crystal may be unstable against one.", "The values with spin–orbit coupling rest on a further run, with no atom moved. All the others leave it out. In our tests on six compounds, our DFT code and VASP differed by 0.01 eV per atom on average in the coupling's effect on the formation energy.", "The hull is built from a list of measured and predicted phases of these elements, in the same method. Most of those were relaxed by a learned potential and then loosely by DFT, which in a few left the potential's cell as it was.", "In our tests the cohesive energies of 22 transition metals missed by 0.4 eV per atom on average, and a compound carries its elements' errors in proportion.", "The states at the Fermi level are averaged over about 0.1 eV.", "A label such as Mg1 counts that element's sites, in the structure's order.", "The formation energy is relative to hcp Mg, fcc Pt and fcc Au.", "Our list of phases has no other structure of this formula, so none was compared."], "values": {"formation_energy_eV_per_atom": -0.79, "energy_above_hull_meV_per_atom": 10, "cohesive_energy_eV_per_atom": 4.63, "band_gap_eV": 0.0, "states_at_fermi_level_per_eV_per_atom": 0.26, "unenhanced_sommerfeld_coefficient_mJ_per_K2_per_mol_of_atoms": 0.62, "density_g_per_cm3": 13.21, "volume_Å3_per_atom": 15.59, "magnetic_order": "none", "formation_energy_with_spin_orbit_eV_per_atom": -0.756, "band_gap_with_spin_orbit_eV": 0.0, "states_at_fermi_level_with_spin_orbit_per_eV_per_atom": 0.27, "dimensions_of_bonding": 3, "is_polar": false, "nearest_neighbours_Å": {"Mg–Pt": 2.68, "Pt–Au": 2.82}, "neighbours": {"Mg1": "8 Pt (4 at 2.68 and 4 at 2.74 Å) and 4 Mg at 2.95 Å [cuboctahedron]", "Mg2": "8 Pt (2 at 2.76, 2 at 2.80 and 4 at 2.81 Å), 2 Au at 2.82 Å and 2 Mg at 2.96 Å [cuboctahedron]", "Mg3": "8 Pt (6 at 2.72 and 2 at 2.75 Å) and 4 Mg (2 at 2.95 and 2 at 2.96 Å) [cuboctahedron]", "Pt1": "6 Mg (2 at 2.68, 2 at 2.72 and 2 at 2.76 Å), 2 Au at 2.84 Å and 4 Pt at 2.93 Å [cuboctahedron]", "Pt2": "7 Mg at 2.72 to 2.81 Å, 1 Au at 2.82 Å and 4 Pt (2 at 2.88 and 2 at 2.93 Å) [cuboctahedron]", "Au": "8 Pt (4 at 2.82 and 4 at 2.84 Å) and 4 Mg at 2.82 Å [cuboctahedron]"}, "lowest_mixture_of_other_formulas": [{"formula": "MgPt", "space_group": "P4/mmm", "share_of_atoms": 0.667, "formation_energy_eV_per_atom": -0.912, "structure_is_by_analogy": true}, {"formula": "Mg3Pt4Au5", "space_group": "P2/m", "share_of_atoms": 0.2, "formation_energy_eV_per_atom": -0.543, "structure_is_from": "our own calculations"}, {"formula": "MgPt3", "space_group": "Pm-3m", "share_of_atoms": 0.133, "formation_energy_eV_per_atom": -0.625, "structure_is_from": "the Materials Project"}], "energy_above_that_mixture_meV_per_atom": 10}, "structure": {"cell": {"a": 4.116, "b": 7.365, "c": 12.345}, "sites": [["Mg", "2a", 0, 0, 0], ["Mg", "4i", 0, 0, 0.3432], ["Mg", "4j", 0.5, 0, 0.1709], ["Pt", "4h", 0, 0.2664, 0.5], ["Pt", "8l", 0, 0.2418, 0.1686], ["Au", "2d", 0.5, 0, 0.5]], "relaxed_in": "r²SCAN", "before_relaxation": {"source": "a guess, made by putting other elements into another crystal's structure, and relaxing or resizing it with learned potentials", "space_group": "Immm", "cell": {"a": 4.164, "b": 7.238, "c": 12.455}, "sites": [["Mg", "2a", 0, 0, 0], ["Mg", "4i", 0, 0, 0.3439], ["Mg", "4j", 0.5, 0, 0.1724], ["Pt", "4h", 0, 0.2701, 0.5], ["Pt", "8l", 0, 0.2398, 0.1691], ["Au", "2d", 0.5, 0, 0.5]]}}, "notes_on_the_results": {"notes": ["The relaxed crystal is itself among the listed phases, one built by analogy with a form of Mg₅Pd₆Au.", "No lower state came from starting with parallel spins."]}, "run_times": {"relaxation_and_ground_state": ["The learned potential PET-MAD, first guess at the structure, which DFT may not use (12 atoms): 14 s on 4 vCPUs (AMD EPYC).", "Our DFT code, r²SCAN single point, 5 runs (12 atoms): from 14 s (192 k-points, light settings) to 36 s (480 k-points) on 4 vCPUs (AMD EPYC), summing to 1.9 min.", "Our DFT code, r²SCAN relaxation, 2 runs (12 atoms): 14 s (225 k-points, 6 steps) and 18 s (480 k-points, 4 steps) on 16 vCPUs (AMD EPYC).", "Our DFT code, r²SCAN single point with band energies (12 atoms, 240 k-points, bands at 194 k-points): 16 s on 16 vCPUs (AMD EPYC).", "Our DFT code, r²SCAN single point with density of states (12 atoms, 135 k-points, 1,080-point k-mesh for the density of states): 12 s on 16 vCPUs (AMD EPYC).", "Our DFT code, r²SCAN+SOC single point with density of states (12 atoms, 135 k-points, 1,080-point k-mesh for the density of states): 39 s on 16 vCPUs (AMD EPYC).", "Together these used 35 vCPU-minutes."]}}